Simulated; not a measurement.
{"material": "amorphous Al₀.₆Nb₀.₄O₁.₉ on GaAs", "family": "amorphous insulators on silicon, germanium and other cubic channels", "design": {"channel": "GaAs", "host": "Al", "guest": "Nb", "share": 0.4, "nitrogen": 0}, "what": "one cell of amorphous Al₀.₆Nb₀.₄O₁.₉", "formula": "Al23Nb15O72", "method": "Quenched from the melt with the learned potential PET-MAD, which also gave the vibrations, and relaxed with its cell in r²SCAN (our DFT code). The gap with vibrations is from one snapshot, so its difference from the gap at rest is noisy. A gap is at Γ. It passes over one filled level for every 20 anions, and up to as many empty ones that are spread over fewer than ten atoms. The number of empty levels that are passed over is 2 in r²SCAN, 2 in HSE06, and in dielectric-dependent PBE0 2 at rest and 4 in the snapshot. So those four gaps may not all end on the same level. With 2 empty levels passed over in each, and the same filled ones, the gaps would be 3.72, 4.84, 6.14 and 5.68 eV. Our DFT code is version 0.2.0, and VASP is version 6.6.1, in our patched build r10. PET-MAD gives forces in two ways, as the gradient of its energy and by a quicker direct prediction, which needn't agree with it. This cell was quenched with the gradient, and the glasses in the method's own check against measurements with the direct forces. The optical permittivity is from r²SCAN in VASP.", "check_against_measurements": {"summary": "This method failed its check, against internal photoemission from one group on 12 channels and photoemission from seven groups on silicon. Between channels, a change in the insulator's conduction edge over the channel's valence edge was 0.68 eV off (root mean square), where 0.5 was allowed and predicting no change gives 0.70. A change of insulator was 0.69 eV off for electrons, against 0.64, and 0.87 for holes, against 0.92. Without silica, both were about twice as far off as predicting no change. Against internal photoemission, the conduction edges of insulators other than silica lay 0.5 eV too low on silicon, on average, and 0.5 eV too high on germanium. Barriers for holes were 0.7 eV too high on average, and Al₂O₃'s and HfO₂'s on silicon 0.9 to 2.3 eV too high. Nine of the alloy channels weren't compared, SiGe among them. The channel's gap, which the barrier for electrons subtracts, is unchecked, as are the density, the permittivity and the bonds.", "properties": {}}, "caveats": ["By our own rule, a cell is partly crystallised if its cations' strongest Bragg peak is over half a perfect crystal's. Glassy ones have 0.15 to 0.4 of it, and some lie between.", "The hybrid's gaps of these glasses can miss those of real films by about 2 eV either way. Silica's is 9.9 eV against a measured 8.9 (Afanas'ev and Stesmans, 2000)."], "quench_ps": 14.1, "partly_crystallised": false, "density_g_cm3": 3.582, "optical_permittivity_zz": 3.286, "gap_ev": {"r2scan": 3.719, "hse06": 4.843, "dielectric_dependent_pbe0": 6.142, "dielectric_dependent_pbe0_with_vibrations": 5.838}, "cations": {"Al": {"anions_around": 4.478, "median_bond_angstrom": 1.801}, "Nb": {"anions_around": 5.333, "median_bond_angstrom": 1.94}}, "largest_force_left_ev_angstrom": 0.053, "structure_from_learned_potential": {"lattice_angstrom": [[11.439, 0.0, 0.0], [0.0, 11.439, 0.0], [0.0, 0.0, 11.439]], "sites_fractional": [["O", 0.55, 0.1097, 0.1494], ["Al", 0.6271, 0.5881, 0.0484], ["O", 0.5896, 0.123, 0.7963], ["O", 0.8897, 0.3382, 0.0107], ["Al", 0.7425, 0.8327, 0.1825], ["O", 0.3065, 0.0427, 0.801], ["Al", 0.357, 0.4417, 0.097], ["O", 0.4586, 0.6599, 0.4667], ["O", 0.3138, 0.4741, 0.4657], ["Nb", 0.0267, 0.8512, 0.2392], ["O", 0.4388, 0.1279, 0.6217], ["Nb", 0.6408, 0.6375, 0.7907], ["O", 0.7779, 0.5639, 0.3965], ["Nb", 0.1279, 0.0149, 0.725], ["O", 0.7987, 0.717, 0.7672], ["O", 0.203, 0.3022, 0.3125], ["O", 0.9939, 0.9835, 0.6436], ["Nb", 0.8867, 0.7018, 0.9185], ["Al", 0.3057, 0.9846, 0.2453], ["O", 0.2031, 0.267, 0.5708], ["O", 0.3006, 0.5264, 0.2172], ["Al", 0.9058, 0.4826, 0.4159], ["Al", 0.9635, 0.231, 0.8764], ["O", 0.4434, 0.2567, 0.4322], ["Nb", 0.4102, 0.1581, 0.7945], ["O", 0.324, 0.294, 0.8099], ["O", 0.92, 0.345, 0.3477], ["O", 0.9968, 0.6199, 0.7839], ["Al", 0.4275, 0.1923, 0.1109], ["Al", 0.8875, 0.0073, 0.5394], ["O", 0.0508, 0.1845, 0.1867], ["O", 0.6502, 0.3392, 0.3243], ["O", 0.3054, 0.1221, 0.1764], ["O", 0.2645, 0.3044, 0.0594], ["O", 0.4804, 0.5314, 0.0539], ["Nb", 0.9046, 0.5967, 0.6576], ["O", 0.6569, 0.2742, 0.6267], ["Nb", 0.2829, 0.3185, 0.4532], ["O", 0.0862, 0.7114, 0.1606], ["Al", 0.7276, 0.1559, 0.7152], ["O", 0.678, 0.2234, 0.9938], ["Al", 0.1946, 0.2323, 0.1784], ["Nb", 0.5993, 0.2702, 0.4574], ["O", 0.7397, 0.6021, 0.9421], ["O", 0.4516, 0.1595, 0.961], ["O", 0.349, 0.0203, 0.3888], ["O", 0.7553, 0.5222, 0.6896], ["Nb", 0.4763, 0.8116, 0.0701], ["Al", 0.3674, 0.5838, 0.3692], ["O", 0.5606, 0.4917, 0.7709], ["O", 0.9464, 0.4695, 0.5658], ["O", 0.6191, 0.7297, 0.1343], ["O", 0.5176, 0.9294, 0.9699], ["Al", 0.6138, 0.5787, 0.4252], ["O", 0.1661, 0.9321, 0.2202], ["O", 0.8202, 0.7943, 0.0459], ["O", 0.7535, 0.0078, 0.8833], ["O", 0.8533, 0.7696, 0.2755], ["O", 0.6611, 0.724, 0.4665], ["O", 0.0845, 0.1465, 0.8012], ["O", 0.4128, 0.8884, 0.1948], ["O", 0.543, 0.9262, 0.5135], ["O", 0.9516, 0.1083, 0.9756], ["Al", 0.641, 0.4249, 0.659], ["O", 0.083, 0.4498, 0.1438], ["O", 0.965, 0.5876, 0.9997], ["Al", 0.3911, 0.6094, 0.9325], ["Nb", 0.3812, 0.998, 0.5423], ["Al", 0.529, 0.7716, 0.5415], ["O", 0.3721, 0.8333, 0.6062], ["O", 0.1576, 0.6763, 0.5928], ["O", 0.3467, 0.7323, 0.0207], ["O", 0.9624, 0.8588, 0.9009], ["O", 0.9327, 0.9641, 0.1648], ["O", 0.0521, 0.8291, 0.3965], ["Al", 0.001, 0.4404, 0.0118], ["Nb", 0.929, 0.1967, 0.2897], ["Al", 0.6735, 0.073, 0.2296], ["Nb", 0.2577, 0.7475, 0.6951], ["O", 0.5948, 0.4485, 0.5152], ["O", 0.4538, 0.3349, 0.1658], ["O", 0.7851, 0.1954, 0.2], ["O", 0.9305, 0.6988, 0.527], ["O", 0.5725, 0.7324, 0.6838], ["O", 0.7221, 0.9885, 0.094], ["O", 0.5191, 0.5376, 0.3038], ["O", 0.076, 0.3552, 0.9034], ["O", 0.7539, 0.0633, 0.5937], ["Al", 0.6786, 0.9728, 0.4535], ["Al", 0.76, 0.3142, 0.0819], ["Al", 0.0905, 0.6903, 0.4555], ["Nb", 0.8765, 0.9698, 0.9916], ["O", 0.8112, 0.8919, 0.4755], ["O", 0.2224, 0.0152, 0.5882], ["O", 0.6835, 0.4478, 0.1194], ["O", 0.8457, 0.2235, 0.7808], ["O", 0.9331, 0.0948, 0.4143], ["O", 0.6527, 0.1211, 0.3917], ["Al", 0.5692, 0.4205, 0.2207], ["Al", 0.2293, 0.358, 0.9125], ["O", 0.1707, 0.8559, 0.7784], ["O", 0.6769, 0.9302, 0.2944], ["Al", 0.8111, 0.7396, 0.4244], ["O", 0.2899, 0.4924, 0.9598], ["Nb", 0.6192, 0.0763, 0.9677], ["Nb", 0.138, 0.5757, 0.2321], ["O", 0.2241, 0.6627, 0.3634], ["O", 0.3329, 0.6469, 0.7905], ["O", 0.0291, 0.5678, 0.364], ["O", 0.538, 0.6812, 0.919]]}, "structure_after_r2scan": {"lattice_angstrom": [[11.267, 0.115, 0.145], [0.115, 11.4, -0.267], [0.145, -0.267, 11.437]], "sites_fractional": [["O", 0.5439, 0.1125, 0.1425], ["Al", 0.6353, 0.5721, 0.0628], ["O", 0.6031, 0.1181, 0.7879], ["O", 0.8943, 0.3293, 0.0098], ["Al", 0.7407, 0.8083, 0.1939], ["O", 0.334, 0.0438, 0.741], ["Al", 0.3689, 0.4462, 0.0917], ["O", 0.45, 0.6555, 0.4795], ["O", 0.2982, 0.4773, 0.4724], ["Nb", 0.029, 0.8591, 0.2508], ["O", 0.4663, 0.1512, 0.5997], ["Nb", 0.6372, 0.6547, 0.7958], ["O", 0.7756, 0.5564, 0.4059], ["Nb", 0.1249, 0.0163, 0.7075], ["O", 0.8007, 0.7205, 0.7794], ["O", 0.1904, 0.3041, 0.3158], ["O", 0.9808, 0.9877, 0.6441], ["Nb", 0.8872, 0.6919, 0.9275], ["Al", 0.3078, 0.0011, 0.2545], ["O", 0.2125, 0.256, 0.5732], ["O", 0.3046, 0.5257, 0.2184], ["Al", 0.9069, 0.4732, 0.4143], ["Al", 0.9704, 0.2269, 0.8763], ["O", 0.4422, 0.2749, 0.4157], ["Nb", 0.4314, 0.1641, 0.7799], ["O", 0.3406, 0.2995, 0.8036], ["O", 0.9213, 0.3321, 0.346], ["O", 0.9913, 0.6007, 0.7917], ["Al", 0.421, 0.1957, 0.1], ["Al", 0.8871, 0.0052, 0.5277], ["O", 0.0508, 0.1858, 0.171], ["O", 0.6575, 0.3325, 0.3413], ["O", 0.3015, 0.1295, 0.1753], ["O", 0.2775, 0.3033, 0.0536], ["O", 0.4883, 0.5321, 0.0369], ["Nb", 0.903, 0.5912, 0.661], ["O", 0.654, 0.2861, 0.6391], ["Nb", 0.2764, 0.3197, 0.4522], ["O", 0.0891, 0.7166, 0.1684], ["Al", 0.735, 0.1665, 0.7071], ["O", 0.6744, 0.2219, 0.9873], ["Al", 0.1908, 0.246, 0.1735], ["Nb", 0.5925, 0.2652, 0.4697], ["O", 0.7334, 0.598, 0.9454], ["O", 0.4471, 0.1493, 0.948], ["O", 0.3548, 0.0438, 0.3964], ["O", 0.7485, 0.5281, 0.6892], ["Nb", 0.4752, 0.809, 0.0759], ["Al", 0.3625, 0.5796, 0.3766], ["O", 0.5481, 0.5113, 0.7798], ["O", 0.9487, 0.4642, 0.5629], ["O", 0.6151, 0.717, 0.1432], ["O", 0.5182, 0.9289, 0.9803], ["Al", 0.6071, 0.5747, 0.4334], ["O", 0.1666, 0.9423, 0.2426], ["O", 0.8124, 0.7952, 0.0529], ["O", 0.7586, 0.9869, 0.8803], ["O", 0.8548, 0.756, 0.2807], ["O", 0.651, 0.725, 0.4562], ["O", 0.1, 0.1494, 0.7972], ["O", 0.4118, 0.8944, 0.2032], ["O", 0.5373, 0.9301, 0.5097], ["O", 0.9557, 0.0986, 0.965], ["Al", 0.6279, 0.4365, 0.6663], ["O", 0.0903, 0.4414, 0.1464], ["O", 0.9604, 0.58, 0.0142], ["Al", 0.3929, 0.612, 0.928], ["Nb", 0.3806, 0.0144, 0.5494], ["Al", 0.5214, 0.777, 0.5428], ["O", 0.3718, 0.8405, 0.6055], ["O", 0.1507, 0.6824, 0.598], ["O", 0.3425, 0.7298, 0.0338], ["O", 0.9722, 0.8385, 0.9155], ["O", 0.9327, 0.9679, 0.1722], ["O", 0.0426, 0.8322, 0.4077], ["Al", 0.0039, 0.4338, 0.0182], ["Nb", 0.9297, 0.1828, 0.2796], ["Al", 0.6656, 0.0725, 0.224], ["Nb", 0.2603, 0.7525, 0.6928], ["O", 0.5818, 0.4501, 0.5243], ["O", 0.4624, 0.3373, 0.1587], ["O", 0.7826, 0.1941, 0.197], ["O", 0.9239, 0.6969, 0.5353], ["O", 0.5786, 0.7413, 0.6801], ["O", 0.7265, 0.0067, 0.086], ["O", 0.5174, 0.5301, 0.3102], ["O", 0.0838, 0.3523, 0.9049], ["O", 0.7534, 0.0799, 0.5755], ["Al", 0.6735, 0.9744, 0.4441], ["Al", 0.762, 0.3025, 0.08], ["Al", 0.0822, 0.6925, 0.4617], ["Nb", 0.8792, 0.9641, 0.9933], ["O", 0.8025, 0.8887, 0.4744], ["O", 0.2088, 0.0051, 0.5637], ["O", 0.6879, 0.4389, 0.1315], ["O", 0.8549, 0.2212, 0.7784], ["O", 0.9399, 0.0807, 0.4017], ["O", 0.6408, 0.1173, 0.3834], ["Al", 0.5756, 0.4046, 0.2375], ["Al", 0.2383, 0.3592, 0.9099], ["O", 0.1745, 0.8711, 0.7769], ["O", 0.6763, 0.9279, 0.2831], ["Al", 0.8068, 0.7315, 0.4287], ["O", 0.2916, 0.4957, 0.9613], ["Nb", 0.6221, 0.0686, 0.9639], ["Nb", 0.139, 0.5774, 0.2328], ["O", 0.219, 0.663, 0.3673], ["O", 0.3272, 0.6542, 0.7923], ["O", 0.0265, 0.5654, 0.3644], ["O", 0.5283, 0.7058, 0.9155]]}, "run_times": ["r²SCAN and HSE06 on the channel's crystal in our DFT code (8 atoms): 46 s on 16 vCPUs (Intel Xeon).", "melt and quench of the insulator on the channel with PET-MAD, 10 runs (239 atoms): 715 to 1,659 s each on 16 vCPUs (AMD EPYC, Intel Xeon).", "r²SCAN relaxation of the stack in our DFT code, 10 runs (239 atoms): 242 to 901 s each on 16 vCPUs (Intel Xeon).", "melt, quench and vibrations of the glass with PET-MAD, on its energy's gradient, 6 runs (110 atoms): 4,054 to 4,277 s each on 4 vCPUs (AMD EPYC).", "r²SCAN relaxation of the glass in our DFT code, 6 runs (110 atoms): 140 to 361 s each on 16 vCPUs (AMD EPYC, Intel Xeon).", "levels of the glass in our DFT code, once with HSE06 and twice with dielectric-dependent PBE0, 6 runs (110 atoms): 184 to 586 s each on 16 vCPUs (AMD EPYC, Intel Xeon)."]}